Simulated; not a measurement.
{"formula": "Cs2GeF6", "space_group": "Fm-3m", "property": "lattice thermal conductivity", "of": {"temperature_K": 600}, "method": {"name": "the phonons' Boltzmann equation with three-phonon, four-phonon and isotope scattering, and wave-like tunnelling between branches, on forces from r²SCAN", "program": "The DFT code, phono3py 4.13 and FourPhonon 1.3, with our own scripts for the force constants", "known_error": "In our tests near 300 K, some in PBEsol, crystals that were too anharmonic for this method or had imaginary modes came out at 0.3 to 4 times the measured value."}, "notes": ["Wavevectors q are in the reciprocal axes of the conventional cell.", "The remaining notes are on the crystal's structure and ground state.", "The gap of a halide in r²SCAN is typically 25 to 35% too narrow, by our tests."], "caution": "Some of these results are doubtful; see the notes after them.", "structure": {"cell": {"a": 8.977}, "sites": [["Cs", "8c", 0.25, 0.25, 0.25], ["Ge", "4a", 0, 0, 0], ["F", "24e", 0.2013, 0, 0]], "relaxed_in": "r²SCAN", "starting_structure": "a measured one from the Crystallography Open Database"}, "values": {"conductivity_W_per_m_K": null}, "ground_state": {"method": "r²SCAN", "program": "dft", "energy_above_hull_meV_per_atom": 0, "magnetic_order": "none"}, "notes_on_the_results": {"notes": ["The conductivity isn't settled, since at 600 K the calculated widths of its phonons are on average 32.7% of their frequencies, counting none as over 100%, and we trust this perturbation theory only up to 8%. Without four-phonon scattering, whose calculated rates are unsure once they are so high, the mean width would be 2.4%. The fitted force constants give no imaginary phonon.", "The solution itself came to 0.85 W/(m K), as a mean over directions. That and the figures below may be far off, and count as no values. In our tests, crystals that were too anharmonic mostly came out at 0.4 to 0.9 times their measured conductivities, but CuI at 4 times. The force constants were fitted to the forces in 56 randomly displaced supercells, with Born charges found by perturbation theory with r²SCAN.", "The heat capacity is 1.97 MJ/(m³ K). In displacements as large as classical thermal motion's, the cubic forces are 27% of the harmonic ones. The strongest bonds set that figure, which says little of a loosely held atom. Over all the modes, most of which carry little heat, the phonons' widths are on average 32.7% of their frequencies, and would be 2.4% without four-phonon scattering. Four-phonon collisions make 33% of the scattering of those that carry the heat.", "Half of the heat is carried by phonons below 28 cm⁻¹, and nine tenths below 69, in a spectrum that reaches 618 and whose widest gap runs from 364 to 467. Half is carried by free paths of over 4.6 nm, in modes that hold 1.0% of the heat capacity. Half is carried by phonons that are faster than 1.3 km/s, and half by those that live longer than 2.7 ps. These medians follow whichever modes still carry the heat, so more scattering can raise them.", "By frequency, in steps of 50 cm⁻¹ from zero, the shares of the heat are 81, 14, 0, 0, 0, 0 and 3%, with 2% above 350. By branch, counted from the lowest at each wavevector, the first 6 carry 30, 28, 26, 1, 3 and 5%, and the other 21 together 7%.", "These are the 8 modes with the largest shares of the heat on this mesh of 1,331 wavevectors, each with its number of equivalent wavevectors, its frequency, speed and lifetime, and their joint share: branch 3 at q = (1/11, 1/11, 1/11), ×8, 15 cm⁻¹, 2.6 km/s, 16 ps, 6.5%; branch 1 at q = (2/11, 2/11, 0), ×12, 12 cm⁻¹, 1.2 km/s, 48 ps, 5.2%; branch 3 at q = (2/11, 0, 0), ×6, 17 cm⁻¹, 2.5 km/s, 17 ps, 4.4%; branch 2 at q = (1/11, 1/11, 1/11), ×8, 8 cm⁻¹, 1.3 km/s, 43 ps, 4.2%; branch 1 at q = (1/11, 1/11, 1/11), ×8, 8 cm⁻¹, 1.3 km/s, 43 ps, 4.2%; branch 2 at q = (3/11, 1/11, 1/11), ×24, 15 cm⁻¹, 1.4 km/s, 14 ps, 3.4%; branch 1 at q = (3/11, 1/11, 1/11), ×24, 15 cm⁻¹, 1.3 km/s, 13 ps, 2.6%; branch 3 at q = (3/11, 1/11, 1/11), ×24, 28 cm⁻¹, 2.4 km/s, 2.7 ps, 2.1%. The modes nearest Γ also stand for the longer waves that the mesh misses, so their shares, and those of the lowest frequencies, depend on the mesh. The four-phonon rates are sampled at random, so the lifetime and share of a mode that is scattered mostly that way can be far off.", "It would be 123% higher without four-phonon scattering, the same with one isotope of each element, and the same by relaxation times. The rise without four-phonon scattering is more than those collisions' share suggests, partly since it rests on modes with little other scattering, which are sampled coarsely. Tunnelling between modes gives 51% of it, or 0.44 W/(m K), which is left out of the shares of the heat above. Our own correction for the longest sound waves, which phono3py's mesh samples poorly, gives 6% of the conductivity. In grains of 100 nm, whose walls scatter every phonon, it is 0.79 W/(m K), or 93% as much. Of the heat in those grains, tunnelling aside, half is carried below 33 cm⁻¹ and nine tenths below 72, and the lowest three branches carry 81%. Tunnelling isn't calculated again for the mean values without four-phonon scattering, with one isotope of each element and in grains, but is held at 0.44 W/(m K).", "By the fitted force constants, the lowest optical mode at Γ is 64 cm⁻¹, with 100% of its kinetic energy on Cs; and the lowest mode of the waves that double the cell, at L, is 31 cm⁻¹, moving the atoms mostly across the wavevector, with 56% of its kinetic energy on Cs, 25% on F and 18% on Ge. Under 40 cm⁻¹ the fit can be off by tens of cm⁻¹, and can hide a weak instability.", "At 600 K its phonons are strongly damped. Heat then also shifts their frequencies, which is left out, and can change the value by a third or more.", "A separate calculation of its harmonic spectrum, by frozen waves, found no imaginary mode at its own wavevectors."]}, "run_times": {"this_property": ["Drawing of randomly displaced supercells: 1 s on 4 vCPUs (AMD EPYC).", "r²SCAN single point, 48 runs: from 10 s (27 atoms, 4 k-points) to 26 s (36 atoms, 2×2×2 k-mesh) on 4 vCPUs (AMD EPYC), summing to 14 min.", "r²SCAN single point, 12 runs (45 atoms): from 8 s to 19 s (both of those: 2×2×2 k-mesh) on 16 vCPUs (AMD EPYC), summing to 2.2 min.", "r²SCAN DFPT permittivity and Born charges with their ground state (9 atoms, 4×4×4 k-mesh, further k-points of its own for the field's response): 15 s on 4 vCPUs (AMD EPYC).", "phono3py and FourPhonon, phonon Boltzmann transport with three-phonon scattering and randomly sampled four-phonon processes, after a fit of force constants to given forces (9 atoms, 1,331 three-phonon q-points): 84 s on 16 vCPUs (AMD EPYC).", "Together these used 1.9 vCPU-hours."]}}